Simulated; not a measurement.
{"material": "amorphous SiO₂/largely crystalline HfO₂ with an oxide layer of Ac, at 10.9×10¹⁴ cations/cm²", "family": "thinner and thicker dipole layers between amorphous silica and largely crystalline hafnia", "design": {"dopant": "Ac", "codopant": null, "share": 50, "cations": 12}, "added_cations_1e14_per_cm2": {"Ac": 10.88}, "method": "Learned potentials made this structure. NEP89 quenched the two films, and PET-MAD relaxed them, and then, with every mass set to 25 u, melted the middle of the stack at 5000 K, held it at 3200 K for 4.5 ps, cooled it to 1400 K in 9 ps and then to 100 K, and relaxed it. r²SCAN at 500 eV (PAW, Γ point, dipole correction) then relaxed it for up to 12 steps, towards 0.12 eV/Å. Atoms tagged 0 stayed where the potentials put them, and those tagged 2 moved as one body. The undoped stacks' and crystalline oxides' values were calculated beforehand in the DFT code, with the same PAW files. A threshold shift is the vacuum step of a blank, which is the same stack with a layer of HfO₂, less this stack's. The blank's layer has as many cations as this one. What HSE06 adds to the blank is taken from a blank with eight. No cell was tested for whether bonds still join the silica to the hafnia.", "check_against_measurements": "At this dose the method failed its check. With La, Al and Y, mean shifts from the blank were 0.37 V off, where predicting no shift gives 0.29, though the three came out in the measured order. From the stack with no layer, which wasn't the check's zero, they were 0.20 V off. The measured values were interpolated or scaled from other doses, and the other elements and quantities are unchecked at this one. No measured shift was compared for Ac.", "limits": "There is no silicon channel, gate metal or fixed charge, and the layer was put at the interface by hand. The potentials have no explicit long-range electrostatics. PET-MAD's energies favour large dipoles more than r²SCAN's do, so it probably exaggerates differences between layers. The slab's free faces can set its gap. The melt's height is fixed by an assumed volume for each oxide, which the added thickness mostly repeats.", "note": "This is one small glass. Its step scatters from glass to glass by 0.6 to 1.2 V, depending on the layer, so only the mean of many is a prediction. A state's shares are as the DFT code divides it among the atoms, and another division would give other shares.", "zero_of_the_shifts": "The blank only adds HfO₂ to HfO₂, which should shift nothing, yet its vacuum step lies 0.41 ± 0.05 V from that of the stack with no layer, for an unknown cause. So the zero of these shifts is unsure by about that much, and those from the blank were mostly more negative than the measured ones.", "threshold_shift_of_all_cells_V": {"mean": -0.761, "standard_error": 0.081, "cells": 127, "mean_from_the_stack_with_no_layer": -0.349}, "r2SCAN": {"vacuum_step_hafnia_less_silica_eV": 0.495, "slab_gap_eV": 3.365, "highest_filled_state_shares": {"Si": 0.0, "O": 0.89, "Hf": 0.0, "Ac": 0.1}, "lowest_empty_state_shares": {"Si": 0.34, "O": 0.64, "Hf": 0.0, "Ac": 0.02}, "threshold_shift_V": -2.215, "largest_force_left_eV_per_angstrom": 0.952, "dopants": {"Ac": {"effective_coordination_number": 5.92, "oxygen_bond_angstrom": 2.537, "share_of_its_oxygens_on_Si": 0.35, "share_of_its_oxygens_on_Hf": 0.49}}, "Si_O_Si_bridges": 43, "oxygens_on_one_Si": 10, "O_O_bonds": 0}, "structure_from_the_learned_potentials": {"cell_angstrom": [10.5, 10.5, 32.0], "elements": "Si O O Si Si O O O O Si O O O Si O Si O Si O O O O Si O Si Si Si Si O O Si O O O Si Si Si Si O O O O Si O O O Si O O O O O O O O Si O O O O O O O O O Si O Si O Si O Si O O O Hf O O Hf O Hf Hf Hf O O Hf Hf O Hf O O O Hf O Hf O O O O O Hf Hf O O Hf O Hf O O O O O O Hf Hf O O Hf O O O O O Hf O Hf O O O Hf O Hf O O O Hf Hf O O Hf O O O O Ac O O O O O O O O O Ac Ac O O O Ac Ac Ac Ac Ac O Ac Ac Ac O O O O O Ac", "tags": "011110101110101011011100011100110011010010000101001111111101111000100001212211212121211222211211112122212211112111122122121122222212211212112121111111111111111111111111111111", "positions_angstrom": [[6.169, 8.598, 8.631], [0.09, 10.435, 12.15], [10.284, 2.993, 10.14], [9.256, 10.118, 11.262], [8.493, 3.98, 13.731], [3.147, 6.063, 6.871], [3.785, 6.092, 10.638], [7.966, 6.501, 6.128], [5.506, 8.061, 10.042], [7.221, 5.181, 11.218], [8.746, 0.798, 16.562], [3.481, 0.656, 8.291], [7.202, 4.511, 14.554], [1.668, 5.991, 7.562], [5.978, 5.974, 11.94], [1.436, 3.488, 6.262], [2.307, 6.635, 14.285], [0.612, 9.807, 13.542], [7.749, 8.847, 8.822], [0.654, 0.638, 17.471], [5.22, 1.3, 10.284], [0.162, 8.201, 13.623], [9.06, 3.06, 6.608], [9.16, 4.525, 7.252], [2.323, 1.757, 8.479], [1.325, 3.333, 10.684], [7.553, 1.187, 13.258], [2.181, 6.248, 10.561], [2.502, 4.258, 5.249], [5.231, 5.897, 5.471], [8.564, 7.647, 9.61], [8.621, 2.342, 13.612], [0.892, 1.212, 9.0], [1.892, 6.64, 9.041], [4.946, 7.052, 11.202], [10.124, 10.46, 16.412], [6.396, 6.218, 6.615], [1.75, 7.673, 13.244], [6.425, 4.864, 7.553], [9.197, 1.808, 7.641], [8.347, 4.67, 12.241], [5.918, 7.503, 7.471], [6.14, 3.351, 6.975], [2.119, 2.193, 6.926], [5.834, 2.175, 8.045], [2.538, 2.89, 9.637], [3.899, 4.96, 5.899], [4.473, 7.887, 12.476], [10.445, 3.09, 5.668], [4.702, 3.563, 6.226], [3.542, 1.596, 13.789], [1.718, 7.342, 11.662], [1.351, 4.926, 10.885], [1.794, 2.807, 12.183], [6.573, 3.837, 10.506], [5.652, 2.64, 11.137], [6.411, 1.934, 12.374], [9.035, 0.659, 10.04], [7.493, 2.953, 6.093], [7.492, 3.412, 17.443], [7.795, 6.418, 10.359], [9.324, 8.566, 10.744], [6.716, 0.634, 14.508], [9.209, 6.753, 8.459], [0.376, 6.528, 6.641], [5.028, 0.92, 8.71], [8.063, 10.413, 12.353], [9.854, 1.72, 9.124], [5.696, 10.062, 8.21], [9.309, 6.097, 7.011], [1.32, 4.409, 7.622], [3.266, 2.953, 12.963], [7.224, 10.158, 24.933], [9.013, 3.279, 23.0], [1.97, 2.423, 26.699], [5.474, 3.794, 25.223], [5.202, 3.802, 19.056], [3.34, 1.03, 19.295], [3.726, 6.378, 26.326], [8.85, 4.885, 19.325], [1.974, 3.793, 25.226], [5.362, 4.711, 21.099], [8.973, 9.044, 25.226], [5.46, 8.73, 23.115], [5.477, 5.232, 26.75], [7.054, 2.35, 22.68], [0.264, 7.422, 22.596], [7.222, 7.632, 24.742], [0.226, 6.379, 26.326], [0.221, 7.631, 24.742], [8.974, 7.674, 26.699], [10.455, 8.544, 20.839], [3.708, 2.217, 22.709], [5.476, 10.483, 26.749], [3.417, 3.029, 18.881], [1.915, 3.552, 23.06], [3.886, 8.575, 20.893], [10.344, 0.842, 21.123], [1.971, 7.673, 26.701], [2.115, 1.054, 22.498], [1.973, 9.043, 25.227], [7.226, 6.379, 26.325], [3.719, 7.631, 24.743], [5.299, 1.267, 22.056], [0.224, 1.13, 26.324], [0.224, 10.157, 24.936], [0.369, 2.148, 22.603], [0.291, 6.006, 20.955], [7.227, 3.694, 21.149], [7.852, 0.68, 22.198], [0.22, 2.381, 24.74], [5.617, 6.225, 22.505], [5.38, 0.858, 17.062], [9.12, 4.684, 21.292], [7.134, 7.536, 22.672], [8.974, 10.482, 26.749], [3.717, 2.381, 24.74], [7.04, 5.248, 18.188], [0.226, 4.908, 24.936], [1.975, 10.482, 26.75], [2.157, 4.575, 19.179], [5.471, 2.424, 26.695], [1.916, 8.725, 22.947], [3.774, 7.45, 22.569], [1.977, 5.231, 26.751], [3.724, 1.13, 26.324], [8.971, 2.424, 26.695], [3.724, 4.908, 24.936], [5.472, 7.674, 26.697], [8.974, 3.795, 25.224], [8.777, 6.223, 22.517], [7.225, 1.131, 26.322], [3.723, 10.157, 24.936], [0.27, 3.446, 21.058], [3.6, 3.401, 21.08], [5.473, 9.045, 25.225], [1.944, 4.82, 21.321], [7.219, 2.383, 24.739], [6.155, 6.069, 19.8], [8.899, 9.866, 21.188], [8.975, 5.233, 26.749], [9.039, 8.781, 23.066], [7.225, 4.91, 24.934], [5.424, 5.605, 16.858], [3.925, 6.922, 18.711], [1.988, 6.245, 22.805], [9.774, 8.886, 16.6], [0.488, 5.996, 16.676], [3.206, 2.934, 16.903], [8.099, 6.748, 17.409], [5.379, 3.61, 23.084], [2.07, 8.449, 18.473], [4.322, 3.265, 11.757], [3.649, 5.961, 20.971], [5.684, 10.165, 20.254], [4.703, 10.108, 13.312], [0.294, 0.142, 14.866], [2.195, 9.322, 13.396], [3.461, 4.162, 14.029], [1.919, 9.964, 20.617], [5.14, 6.468, 14.566], [1.556, 4.353, 15.54], [6.849, 9.482, 16.607], [9.099, 2.074, 18.593], [7.354, 8.522, 20.953], [10.339, 7.09, 18.605], [9.11, 6.81, 15.188], [5.662, 2.854, 15.995], [7.018, 7.821, 14.788], [9.871, 4.51, 14.383], [4.509, 9.023, 15.347], [5.065, 8.927, 18.249], [8.086, 0.106, 19.407], [3.185, 10.314, 17.06]]}, "structure_after_r2SCAN": {"cell_angstrom": [10.5, 10.5, 32.0], "elements": "Si O O Si Si O O O O Si O O O Si O Si O Si O O O O Si O Si Si Si Si O O Si O O O Si Si Si Si O O O O Si O O O Si O O O O O O O O Si O O O O O O O O O Si O Si O Si O Si O O O Hf O O Hf O Hf Hf Hf O O Hf Hf O Hf O O O Hf O Hf O O O O O Hf Hf O O Hf O Hf O O O O O O Hf Hf O O Hf O O O O O Hf O Hf O O O Hf O Hf O O O Hf Hf O O Hf O O O O Ac O O O O O O O O O Ac Ac O O O Ac Ac Ac Ac Ac O Ac Ac Ac O O O O O Ac", "tags": "011110101110101011011100011100110011010010000101001111111101111000100001212211212121211222211211112122212211112111122122121122222212211212112121111111111111111111111111111111", "positions_angstrom": [[6.169, 8.598, 8.631], [-0.023, 10.486, 12.206], [10.262, 3.014, 10.083], [9.178, 10.14, 11.285], [8.412, 3.979, 13.611], [3.147, 6.063, 6.871], [3.748, 6.027, 10.555], [7.966, 6.501, 6.128], [5.468, 8.052, 10.004], [7.137, 5.187, 11.136], [8.598, 0.908, 16.466], [3.481, 0.656, 8.291], [7.107, 4.505, 14.408], [1.668, 5.991, 7.562], [5.926, 6.006, 11.875], [1.436, 3.488, 6.262], [2.292, 6.696, 14.211], [0.538, 9.808, 13.568], [7.749, 8.847, 8.822], [0.4, 0.477, 17.578], [5.206, 1.308, 10.268], [0.107, 8.197, 13.58], [9.06, 3.06, 6.608], [9.16, 4.525, 7.252], [2.323, 1.757, 8.479], [1.296, 3.328, 10.664], [7.494, 1.26, 13.22], [2.149, 6.23, 10.564], [2.502, 4.258, 5.249], [5.231, 5.897, 5.471], [8.554, 7.651, 9.62], [8.641, 2.343, 13.513], [0.892, 1.212, 9.0], [1.892, 6.64, 9.041], [4.862, 7.029, 11.143], [9.882, 10.443, 16.443], [6.396, 6.218, 6.615], [1.708, 7.732, 13.183], [6.425, 4.864, 7.553], [9.197, 1.808, 7.641], [8.272, 4.609, 12.085], [5.918, 7.503, 7.471], [6.14, 3.351, 6.975], [2.119, 2.193, 6.926], [5.834, 2.175, 8.045], [2.514, 2.921, 9.592], [3.899, 4.96, 5.899], [4.262, 7.866, 12.34], [10.445, 3.09, 5.668], [4.702, 3.563, 6.226], [3.57, 1.564, 13.69], [1.655, 7.352, 11.605], [1.305, 4.918, 10.874], [1.741, 2.747, 12.129], [6.442, 3.894, 10.372], [5.593, 2.691, 11.09], [6.426, 2.077, 12.304], [9.039, 0.649, 10.017], [7.493, 2.953, 6.093], [7.012, 3.474, 17.371], [7.735, 6.43, 10.294], [9.278, 8.576, 10.766], [6.615, 0.748, 14.445], [9.209, 6.753, 8.459], [0.376, 6.528, 6.641], [5.028, 0.92, 8.71], [7.925, 10.456, 12.287], [9.854, 1.72, 9.124], [5.696, 10.062, 8.21], [9.309, 6.097, 7.011], [1.32, 4.409, 7.622], [3.222, 2.921, 12.908], [6.599, 10.234, 24.71], [8.419, 3.618, 22.885], [1.346, 2.499, 26.475], [4.85, 3.87, 25.0], [4.608, 4.013, 18.937], [2.943, 1.11, 19.119], [3.101, 6.454, 26.103], [8.388, 4.936, 19.146], [1.349, 3.869, 25.002], [4.826, 4.772, 20.971], [8.349, 9.12, 25.002], [4.812, 8.82, 22.949], [4.852, 5.308, 26.526], [6.571, 2.393, 22.484], [-0.313, 7.537, 22.384], [6.598, 7.708, 24.518], [-0.399, 6.455, 26.103], [-0.404, 7.707, 24.518], [8.349, 7.75, 26.476], [9.8, 8.643, 20.615], [3.147, 2.162, 22.482], [4.851, 10.559, 26.525], [2.901, 3.103, 18.718], [1.302, 3.556, 22.863], [3.342, 8.602, 20.65], [9.908, 0.931, 20.592], [1.346, 7.749, 26.478], [1.494, 1.116, 22.213], [1.348, 9.119, 25.004], [6.601, 6.455, 26.102], [3.094, 7.707, 24.519], [4.934, 1.256, 21.974], [-0.4, 1.206, 26.1], [-0.401, 10.233, 24.712], [-0.369, 2.097, 22.326], [-0.27, 6.057, 20.844], [6.69, 3.682, 20.939], [8.207, 1.145, 22.413], [-0.404, 2.457, 24.516], [5.017, 6.334, 22.328], [5.075, 0.904, 17.027], [8.51, 4.818, 21.151], [6.502, 7.695, 22.436], [8.349, 10.558, 26.526], [3.093, 2.457, 24.517], [6.598, 5.309, 18.07], [-0.399, 4.984, 24.713], [1.35, 10.558, 26.526], [1.528, 4.544, 19.003], [4.847, 2.5, 26.471], [1.298, 8.798, 22.734], [3.18, 7.539, 22.327], [1.352, 5.307, 26.527], [3.1, 1.206, 26.101], [8.347, 2.5, 26.472], [3.1, 4.983, 24.712], [4.847, 7.75, 26.474], [8.35, 3.871, 25.0], [8.118, 6.414, 22.246], [6.6, 1.206, 26.099], [3.099, 10.233, 24.712], [-0.39, 3.494, 20.891], [3.045, 3.38, 20.915], [4.849, 9.121, 25.002], [1.366, 4.821, 21.199], [6.595, 2.459, 24.515], [5.791, 6.116, 19.755], [8.384, 10.051, 21.048], [8.351, 5.309, 26.526], [8.442, 8.9, 22.877], [6.6, 4.986, 24.71], [4.994, 5.592, 16.705], [3.482, 6.943, 18.568], [1.409, 6.31, 22.62], [9.349, 8.915, 16.513], [0.116, 6.061, 16.455], [2.801, 2.883, 16.739], [7.639, 6.778, 17.183], [4.818, 3.661, 22.873], [1.599, 8.372, 18.263], [4.238, 3.278, 11.673], [3.081, 5.945, 20.815], [5.086, 10.378, 19.801], [4.781, 10.056, 13.155], [0.263, 0.063, 14.952], [2.117, 9.374, 13.322], [3.389, 4.141, 13.946], [1.345, 10.019, 20.164], [4.941, 6.53, 14.499], [1.388, 4.492, 15.398], [6.616, 9.53, 16.489], [8.797, 2.273, 18.534], [6.726, 8.879, 20.855], [9.918, 7.029, 18.454], [8.812, 6.848, 14.999], [5.309, 2.898, 15.837], [6.79, 8.044, 14.459], [9.78, 4.583, 14.186], [4.315, 9.08, 15.149], [4.657, 8.887, 17.973], [7.483, 0.453, 19.403], [2.901, 10.361, 16.74]]}, "run_times": ["melt and quench of 2 cells with the learned potential PET-MAD, 64 runs (174 atoms): 2,699 to 5,147 s each on 4 vCPUs (AMD EPYC, Intel Xeon).", "r²SCAN relaxation, 128 runs (174 atoms): 419 to 4,135 s each on 16 vCPUs (AMD EPYC, Intel Xeon).", "a step, with no result as it stopped with an error, 8 runs: 7 to 9 s each on 16 vCPUs (AMD EPYC, Intel Xeon)."]}